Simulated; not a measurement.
{"formula": "CrPt12Ga3", "space_group": "P4/mmm", "property": "altermagnetism and spin splitting", "method": {"name": "r²SCAN", "program": "dft", "known_error": "Its classing of a given order agreed with a second analysis for all 137 antiferromagnets in our tests, so it is as sure as the calculated order and structure."}, "notes": ["The values leave out spin–orbit coupling.", "The remaining notes are on the crystal's structure and ground state.", "r²SCAN puts the magnetic metals Cr, Fe and Co too low in energy beside many of their compounds, so one that has been made can seem unstable, most of all where that element is among its competing phases.", "r²SCAN can give a metal moments that are too large, or that the real one lacks, and can choose the wrong order."], "caution": "The crystal's structure or ground state is in some doubt; see the notes after the results.", "values": {"is_altermagnet": false, "largest_spin_moment_within_a_sphere_μB": 3.04}, "structure": {"cell": {"a": 3.909, "c": 15.602}, "sites": [["Cr", "1a", 0, 0, 0], ["Pt", "1c", 0.5, 0.5, 0], ["Pt", "1d", 0.5, 0.5, 0.5], ["Pt", "2h", 0.5, 0.5, 0.2492], ["Pt", "4i", 0, 0.5, 0.124], ["Pt", "4i", 0, 0.5, 0.3747], ["Ga", "1b", 0, 0, 0.5], ["Ga", "2g", 0, 0, 0.2519]], "relaxed_in": "r²SCAN", "starting_structure": "a calculated one from the Alexandria database"}, "ground_state": {"method": "r²SCAN", "program": "dft", "energy_above_hull_meV_per_atom": 19, "magnetic_order": "antiferromagnetic", "kind_of_order_is_decided_in_this_method": false}, "notes_on_the_results": {"notes": ["In the calculated order, spins are parallel out to 14.10 Å, and opposed in all of the Cr–Cr pairs at 15.60 Å and in none at 15.64 Å. The real crystal's pattern can be another.", "It isn't an altermagnet, since a translation takes one spin's atoms to the other's, which makes the two spins' bands the same at every k-point. None of the orders that were searched is one.", "The remaining notes are on the crystal's structure and ground state.", "The magnetic order is undecided, since the lowest states are too close to rank with confidence."]}}